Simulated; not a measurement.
{"formula": "NiCu3", "space_group": "Pm-3m", "property": "shifts of the vibrations at Γ with pressure", "method": {"name": "harmonic modes at Γ, from force constants by perturbation theory in r²SCAN, in cells with 2% less and more volume, with the shape and atoms relaxed", "program": "The DFT code, with our own scripts for the modes and their slopes", "known_error": "In our only test on a metal, Sb, the slope was nearly twice the measured one, while in 14 insulators without moments, half of 62 measured slopes, all under 10 cm⁻¹ per GPa, were met within 0.4."}, "notes": ["A Grüneisen parameter is −d ln ν/d ln V, and a slope is that times the frequency over the bulk modulus, both at zero pressure and 0 K.", "In our tests, two codes' Grüneisen parameters differed by up to 0.15 for lines above 170 cm⁻¹, and mostly by up to 0.4 for those from 90 to 150, and none under 90 was compared.", "The k-points can move a metal's low modes far: in our tests a denser mesh raised one by half in one metal, and made a large imaginary one real in another."], "caution": "Some of these results are doubtful; see the notes after them.", "values": {"highest_mode_slope_cm-1_per_GPa": 3.5, "highest_mode_gruneisen_parameter": 2.3, "least_gruneisen_parameter_of_modes_from_50_cm-1": 1.84, "modes": [{"frequency_cm-1": 184, "symmetry": "T2u", "allowed_in": "neither Raman nor infrared", "gruneisen_parameter": 2.03, "slope_cm-1_per_GPa": 2.1, "kinetic_energy_and_motion": "Cu 100%"}, {"frequency_cm-1": 198, "symmetry": "T1u", "allowed_in": "infrared", "gruneisen_parameter": 1.84, "slope_cm-1_per_GPa": 2.0, "kinetic_energy_and_motion": "Cu 52%, Ni 48%"}, {"frequency_cm-1": 270, "symmetry": "T1u", "allowed_in": "infrared", "gruneisen_parameter": 2.3, "slope_cm-1_per_GPa": 3.5, "kinetic_energy_and_motion": "Cu 71%, Ni 29%"}], "bulk_modulus_GPa": 179}, "structure": {"cell": {"a": 3.544}, "sites": [["Ni", "1a", 0, 0, 0], ["Cu", "3c", 0, 0.5, 0.5]], "relaxed_in": "r²SCAN", "starting_structure": "an ordered model of a disordered alloy, made by putting other elements into a structure from the Materials Project or the Crystallography Open Database and relaxing it with the learned potential PET-OMat"}, "ground_state": {"method": "r²SCAN", "program": "dft", "energy_above_hull_meV_per_atom": 32, "magnetic_order": "none"}, "notes_on_the_results": {"notes": ["If it's really a metal, free electrons largely hide the infrared lines.", "A separate calculation of its harmonic spectrum, by frozen waves, found no imaginary mode at its own wavevectors.", "The remaining notes are on the crystal's structure and ground state.", "Another structure of this formula, one built by analogy with a form of PdCu₃, in space group P4/mmm, lies 6 meV per atom below the crystal."]}, "run_times": {"this_property": ["r²SCAN relaxation in a fixed cell, 3 runs (4 atoms, 4,394 k-points, 1 step): 11 to 12 s each on 4 vCPUs (AMD EPYC), summing to 34 s.", "r²SCAN DFPT Γ-point phonons with their ground state, 3 runs (4 atoms, 4,394 k-points): 3.0 to 3.6 min each on 16 vCPUs (AMD EPYC), summing to 9.8 min.", "Together these used 2.7 vCPU-hours."]}}